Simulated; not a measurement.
{"formula": "NaVSe2F2", "space_group": "P2_1", "property": "orbital make-up of the electronic states", "method": {"name": "r²SCAN, with Löwdin's projections of the states", "program": "our DFT code", "known_error": "In our tests on 61 crystals, our DFT code and VASP agreed within 0.05 eV on a centre and 1 point on a share nine times in ten, but another choice of orbitals often changes a share by 10 to 60% of itself, and typically moves a centre by 0.1 eV, or by 0.3 for an early metal's d and 0.7 for a metal's p."}, "notes": ["Our DFT code projects the states on free atoms' orbitals, made orthogonal by Löwdin's method, and our own script averages over energy, so counts and shares are approximate.", "A shell's centre is the mean energy of the middle 80% of its filled states, over all its element's atoms, and its marks are the means around their 10% and 90% points. Its count includes its share of the bonds, so a formally empty shell has one too.", "What a shell has below the lowest energy that is counted, as in the 2s bands of N, O and F, is left out, so its count can be short.", "Energies are from the Fermi level, and states are counted down to −12 eV. A shell may have gaps between its marks, so its centre is a mean and needn't be a level. Weight in a distant band can pull a mark far out, and the centre too.", "Densities of states are of both spins, and are converged to about 5%, except beside narrow peaks and in dips. Those at the Fermi level are averaged over about 0.1 eV, so beside a steep edge they take in its tail.", "The rest of the states lies in shells that aren't named, such as most elements' outer s, or in no orbital, as between the atoms. Most metals' empty p shells aren't projected on, so their neighbours' counts and shares take in part of that weight.", "These states are calculated without spin–orbit coupling, which would split Se 4p.", "The remaining notes are on the crystal's structure and ground state.", "Without a U, r²SCAN can turn an insulating oxide or halide with moments into a metal.", "r²SCAN can give a metal moments that are too large, or that the real one lacks, and can choose the wrong order."], "caution": "The crystal's structure or ground state is in some doubt; see the notes after the results.", "structure": {"cell": {"a": 6.287, "b": 4.91, "c": 8.627, "beta": 116.86}, "sites": [["Na", "2a", 0.028, 0, 0.1801], ["V", "2a", 0.4679, 0.8316, 0.8257], ["Se", "2a", 0.4798, 0.3305, 0.8657], ["Se", "2a", 0.4317, 0.8242, 0.512], ["F", "2a", 0.145, 0.8281, 0.7323], ["F", "2a", 0.1967, 0.3305, 0.0897]], "relaxed_in": "r²SCAN", "starting_structure": "a calculated one from the Open Quantum Materials Database"}, "values": {"filled_shells": {"V 3d": {"electrons_per_atom": 3.2, "centre_eV": -2.82, "lower_mark_eV": -6.0, "upper_mark_eV": -0.5}, "Se 4p": {"electrons_per_atom": 4.4, "centre_eV": -2.41, "lower_mark_eV": -4.9, "upper_mark_eV": -0.8}, "F 2p": {"electrons_per_atom": 5.6, "centre_eV": -5.42, "lower_mark_eV": -6.5, "upper_mark_eV": -4.3}}, "states_at_the_fermi_level_per_eV_per_atom": 0.38, "mean_states_per_eV_per_atom_in_ranges_from_the_fermi_level": {"−1.5 to 0 eV": 0.49, "−0.3 to 0 eV": 0.24, "0 to 0.3 eV": 0.37, "0 to 1.5 eV": 0.34}, "shares_at_the_fermi_level_percent": {"V 3d": 71, "Se 4p": 16, "F 2p": 11, "the rest": 2}, "states_at_the_fermi_level_per_eV_per_atom_of_its_element": {"V 3d": 1.61, "Se 4p": 0.18, "F 2p": 0.13}}, "ground_state": {"method": "r²SCAN", "program": "our DFT code", "energy_above_hull_meV_per_atom": 195, "magnetic_order": "antiferromagnetic"}, "notes_on_the_results": {"notes": ["Within 1.5 eV of the Fermi level the density of states, per eV and atom and averaged over about 0.1 eV, is highest (0.95) at −1.30 eV. It stays above half of that from −1.98 to −0.93 eV, which reaches beyond those 1.5 eV. Within 1.5 eV of the Fermi level it is lowest (0.067) at +1.05 eV.", "The remaining notes are on the crystal's structure and ground state.", "The crystal's relaxation moved far from the starting structure."]}, "run_times": {"this_property": ["Our DFT code, r²SCAN single point with density of states (24 atoms, 126 k-points, 770-point k-mesh for the density of states, spin-polarised): 7.4 min on 16 vCPUs (Intel Xeon)."]}}